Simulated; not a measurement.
{"series": "Wet etching by H₃PO₄, with 6 further water molecules: Si(OH)₃ bound to SiH₃ through a bridge", "what_changes": "the bridge", "about": "These values are gathered from the members' own records, and the series may have further members that aren't given here. A pair of members is compared in the methods that have both. The methods disagree on it if two put it in opposite orders, each by more than any stated margin, and it's otherwise too close to tell if one is within that margin. Signs are counted likewise. A percentage is null where the mean size is within the margin. Agreement between methods doesn't show that they're right.", "quantities": [{"quantity": "the free-energy barrier at 25 °C, in kJ/mol, as the largest rise from the separate reactants, their complex or an intermediate", "methods_and_checks": ["Each cluster is a free molecule, whose name gives the bond that breaks after a dash, or as atoms 1 and 2 of its SMILES, and one step's rate isn't a film's etch rate. The functionals' values are def2-TZVPD single points by PySCF 2.15.1, in SMD water unless another continuum is named, on B3LYP-D4's structures, which a learned potential proposed, and with B3LYP-D4's vibrations. Any CCSD(T) is Psi4 1.11's DLPNO, with MP2's correction to the basis limit and ωB97M-V's solvation. The separate reactants are the cluster alone, and the etchant with its waters, each at 1 mol/L but for water, which is pure. Every method's barrier is along the path whose top is the lowest found by ωB97M-V, though it may start from a minimum beside that path, and every method's highest free energy is on that same path, which needn't be the lowest by the other methods. These calculations missed their check against measurements. ωB97M-V's barriers are 13 kJ/mol (17%) off on average for molecules in water, and order 49 of 53 clearly different pairs rightly, but its differences are about as far off as the measured ones are large. Against films' etch rates it's 27 kJ/mol (30%) off for Si, Ge and their compounds, and 44 (54%) too low for metals' oxides. It orders only 24 of 35 clear pairs of films rightly, and wrongly makes nitride faster than silica in dilute HF, and Ge slower than Si in H₂O₂."], "members": [{"member": "Si(OH)₃–OSiH₃", "note": "Associative. Its record lists a doubt.", "ωB97M-V": 65.3, "PBE0-D3(BJ)": 72.2, "r²SCAN-D4": 67.4, "LC-ωPBE-D3(BJ)": 70.9, "ωB97M-V in C-PCM": 72.8}, {"member": "Si(OH)₃–NHSiH₃", "note": "Associative.", "ωB97M-V": 36.5, "PBE0-D3(BJ)": 38.4, "r²SCAN-D4": 33.6, "LC-ωPBE-D3(BJ)": 38.1, "ωB97M-V in C-PCM": 41.5}], "agreement": {"margin": 4.0, "all methods": {"on_each_member's_sign": {"agree": 2, "disagree": 0}, "on_each_pair's_order": {"agree": 1, "disagree": 0}}, "PBE0-D3(BJ) against ωB97M-V": {"on_each_member's_sign": {"agree": 2, "disagree": 0}, "on_each_pair's_order": {"agree": 1, "disagree": 0}, "mean_difference": 4.4, "mean_absolute_difference_as_percent_of_the_mean_size": 8.6, "mean_absolute_difference_in_changes_between_members_as_percent_of_their_mean_size": 17.4}, "r²SCAN-D4 against ωB97M-V": {"on_each_member's_sign": {"agree": 2, "disagree": 0}, "on_each_pair's_order": {"agree": 1, "disagree": 0}, "mean_difference": -0.4, "mean_absolute_difference_as_percent_of_the_mean_size": 4.9, "mean_absolute_difference_in_changes_between_members_as_percent_of_their_mean_size": 17.4}, "LC-ωPBE-D3(BJ) against ωB97M-V": {"on_each_member's_sign": {"agree": 2, "disagree": 0}, "on_each_pair's_order": {"agree": 1, "disagree": 0}, "mean_difference": 3.6, "mean_absolute_difference_as_percent_of_the_mean_size": 7.1, "mean_absolute_difference_in_changes_between_members_as_percent_of_their_mean_size": 13.9}, "ωB97M-V in C-PCM against ωB97M-V": {"on_each_member's_sign": {"agree": 2, "disagree": 0}, "on_each_pair's_order": {"agree": 1, "disagree": 0}, "mean_difference": 6.25, "mean_absolute_difference_as_percent_of_the_mean_size": 12.3, "mean_absolute_difference_in_changes_between_members_as_percent_of_their_mean_size": 8.7}}}, {"quantity": "the path's highest free energy above the separate reactants at 25 °C, in kJ/mol", "methods_and_checks": ["Each cluster is a free molecule, whose name gives the bond that breaks after a dash, or as atoms 1 and 2 of its SMILES, and one step's rate isn't a film's etch rate. The functionals' values are def2-TZVPD single points by PySCF 2.15.1, in SMD water unless another continuum is named, on B3LYP-D4's structures, which a learned potential proposed, and with B3LYP-D4's vibrations. Any CCSD(T) is Psi4 1.11's DLPNO, with MP2's correction to the basis limit and ωB97M-V's solvation. The separate reactants are the cluster alone, and the etchant with its waters, each at 1 mol/L but for water, which is pure. Every method's barrier is along the path whose top is the lowest found by ωB97M-V, though it may start from a minimum beside that path, and every method's highest free energy is on that same path, which needn't be the lowest by the other methods. These calculations missed their check against measurements. ωB97M-V's barriers are 13 kJ/mol (17%) off on average for molecules in water, and order 49 of 53 clearly different pairs rightly, but its differences are about as far off as the measured ones are large. Against films' etch rates it's 27 kJ/mol (30%) off for Si, Ge and their compounds, and 44 (54%) too low for metals' oxides. It orders only 24 of 35 clear pairs of films rightly, and wrongly makes nitride faster than silica in dilute HF, and Ge slower than Si in H₂O₂."], "members": [{"member": "Si(OH)₃–OSiH₃", "ωB97M-V": 65.3, "PBE0-D3(BJ)": 72.2, "r²SCAN-D4": 67.4, "LC-ωPBE-D3(BJ)": 70.9, "ωB97M-V in C-PCM": 72.8}, {"member": "Si(OH)₃–NHSiH₃", "ωB97M-V": 36.5, "PBE0-D3(BJ)": 38.4, "r²SCAN-D4": 33.6, "LC-ωPBE-D3(BJ)": 38.1, "ωB97M-V in C-PCM": 41.5}], "agreement": {"margin": 4.0, "all methods": {"on_each_member's_sign": {"agree": 2, "disagree": 0}, "on_each_pair's_order": {"agree": 1, "disagree": 0}}, "PBE0-D3(BJ) against ωB97M-V": {"on_each_member's_sign": {"agree": 2, "disagree": 0}, "on_each_pair's_order": {"agree": 1, "disagree": 0}, "mean_difference": 4.4, "mean_absolute_difference_as_percent_of_the_mean_size": 8.6, "mean_absolute_difference_in_changes_between_members_as_percent_of_their_mean_size": 17.4}, "r²SCAN-D4 against ωB97M-V": {"on_each_member's_sign": {"agree": 2, "disagree": 0}, "on_each_pair's_order": {"agree": 1, "disagree": 0}, "mean_difference": -0.4, "mean_absolute_difference_as_percent_of_the_mean_size": 4.9, "mean_absolute_difference_in_changes_between_members_as_percent_of_their_mean_size": 17.4}, "LC-ωPBE-D3(BJ) against ωB97M-V": {"on_each_member's_sign": {"agree": 2, "disagree": 0}, "on_each_pair's_order": {"agree": 1, "disagree": 0}, "mean_difference": 3.6, "mean_absolute_difference_as_percent_of_the_mean_size": 7.1, "mean_absolute_difference_in_changes_between_members_as_percent_of_their_mean_size": 13.9}, "ωB97M-V in C-PCM against ωB97M-V": {"on_each_member's_sign": {"agree": 2, "disagree": 0}, "on_each_pair's_order": {"agree": 1, "disagree": 0}, "mean_difference": 6.25, "mean_absolute_difference_as_percent_of_the_mean_size": 12.3, "mean_absolute_difference_in_changes_between_members_as_percent_of_their_mean_size": 8.7}}}, {"quantity": "the free energy of the whole reaction with the neutral reagent, between separate molecules with no explicit water at 25 °C, in kJ/mol", "methods_and_checks": ["Each cluster is a free molecule, whose name gives the bond that breaks after a dash, or as atoms 1 and 2 of its SMILES, and one step's rate isn't a film's etch rate. The functionals' values are def2-TZVPD single points by PySCF 2.15.1, in SMD water unless another continuum is named, on B3LYP-D4's structures, which a learned potential proposed, and with B3LYP-D4's vibrations. Any CCSD(T) is Psi4 1.11's DLPNO, with MP2's correction to the basis limit and ωB97M-V's solvation. The separate reactants are the cluster alone, and the etchant with its waters, each at 1 mol/L but for water, which is pure.", "Against eight measured equilibria, ωB97M-V's net reactions are 28 kJ/mol (109%) too favourable for the four in which HF replaces a borate's OH, and 6 (47%) off on average for the rest."], "members": [{"member": "Si(OH)₃–OSiH₃", "ωB97M-V": 12.1, "PBE0-D3(BJ)": 12.0, "r²SCAN-D4": 12.3, "LC-ωPBE-D3(BJ)": 12.2, "CCSD(T)": 12.9, "ωB97M-V in C-PCM": 11.0}, {"member": "Si(OH)₃–NHSiH₃", "ωB97M-V": -30.0, "PBE0-D3(BJ)": -28.2, "r²SCAN-D4": -32.0, "LC-ωPBE-D3(BJ)": -28.0, "CCSD(T)": -30.6, "ωB97M-V in C-PCM": -35.9}], "agreement": {"margin": 4.0, "all methods": {"on_each_member's_sign": {"agree": 2, "disagree": 0}, "on_each_pair's_order": {"agree": 1, "disagree": 0}}, "PBE0-D3(BJ) against ωB97M-V": {"on_each_member's_sign": {"agree": 2, "disagree": 0}, "on_each_pair's_order": {"agree": 1, "disagree": 0}, "mean_difference": 0.85, "mean_absolute_difference_as_percent_of_the_mean_size": 4.5, "mean_absolute_difference_in_changes_between_members_as_percent_of_their_mean_size": 4.5}, "r²SCAN-D4 against ωB97M-V": {"on_each_member's_sign": {"agree": 2, "disagree": 0}, "on_each_pair's_order": {"agree": 1, "disagree": 0}, "mean_difference": -0.9, "mean_absolute_difference_as_percent_of_the_mean_size": 5.2, "mean_absolute_difference_in_changes_between_members_as_percent_of_their_mean_size": 5.2}, "LC-ωPBE-D3(BJ) against ωB97M-V": {"on_each_member's_sign": {"agree": 2, "disagree": 0}, "on_each_pair's_order": {"agree": 1, "disagree": 0}, "mean_difference": 1.05, "mean_absolute_difference_as_percent_of_the_mean_size": 5.0, "mean_absolute_difference_in_changes_between_members_as_percent_of_their_mean_size": 4.5}, "CCSD(T) against ωB97M-V": {"on_each_member's_sign": {"agree": 2, "disagree": 0}, "on_each_pair's_order": {"agree": 1, "disagree": 0}, "mean_difference": 0.1, "mean_absolute_difference_as_percent_of_the_mean_size": 3.3, "mean_absolute_difference_in_changes_between_members_as_percent_of_their_mean_size": 3.3}, "ωB97M-V in C-PCM against ωB97M-V": {"on_each_member's_sign": {"agree": 2, "disagree": 0}, "on_each_pair's_order": {"agree": 1, "disagree": 0}, "mean_difference": -3.5, "mean_absolute_difference_as_percent_of_the_mean_size": 16.6, "mean_absolute_difference_in_changes_between_members_as_percent_of_their_mean_size": 11.4}}}]}